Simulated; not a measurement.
{"series": "On amorphous AlOF, one Al atom takes 1 of an anionic ligand in exchange for the surface's halide", "what_changes": "the ligand", "about": "These values are gathered from the members' own records, and the series may have further members that aren't given here. A pair of members is compared in the methods that have both. The methods disagree on it if two put it in opposite orders, each by more than any stated margin, and it's otherwise too close to tell if one is within that margin. Signs are counted likewise. A percentage is null where the mean size is within the margin. Agreement between methods doesn't show that they're right.", "quantities": [{"quantity": "the energy to take up the last ligand from its acid, in eV", "methods_and_checks": ["A model of a step in thermal atomic layer etching. Materials and reagents are varied systematically, so this pair needn't be a known or workable etch. Each value is the energy of its equation's right side less the left, so a large positive one is a very unfavourable step. What isn't in square brackets is a gas. Each gas is the one written molecule, though some would condense or form dimers, as those of Al and Ga do strongly. Plane-wave PAW DFT, with no zero-point terms. Learned potentials proposed the structures, r²SCAN+rVV10 converged them, and any other method is a single point on those. RPBE has no dispersion term, so can put a state that dispersion binds, as it does a large adsorbed molecule, far too high. This sort missed our check against the temperatures at which chlorosilanes and TiCl₄ begin to etch fluoride powders, which tests only an order. Over 17 cases, the energy of an atom's whole removal from one flat face in r²SCAN+rVV10 put 28 of 38 like pairs (74%) in the measured order, where the mark was 75% and chance gives 50%. Those cases rest on seven slabs, and no other ligand or sort of surface was tested. With two or more ligands on the atom, one search alone can miss a far lower form. "], "members": [{"member": "Br", "note": "[surface] + HBr → [Al with 1 Br] + HF. It starts from a rebuilt surface, 0.21 eV below the prepared one in r²SCAN+rVV10, in which the Al atom has 4 F and 2 O as neighbours. An O and an F have also traded sites about 5 Å from that atom, which gives 0.05 eV of that gain. With 1 Br, 1 of the surface's own O has changed site. That state's energy includes this, on which the methods can differ much. Its own record lists a doubt.", "r²SCAN+rVV10": 0.27, "HSE06-D3(BJ)": 0.11, "rev-vdW-DF2": 0.33, "RPBE": 0.45, "ωB97M-V": 0.25}, {"member": "CH₃", "note": "[surface] + CH₄ → [Al with 1 CH₃] + HF. It starts from a rebuilt surface, 0.21 eV below the prepared one in r²SCAN+rVV10, in which the Al atom has 4 F and 2 O as neighbours. An O and an F have also traded sites about 5 Å from that atom, which gives 0.05 eV of that gain. Its own record lists a doubt.", "r²SCAN+rVV10": 2.14, "HSE06-D3(BJ)": 1.95, "rev-vdW-DF2": 2.01, "RPBE": 2.14, "ωB97M-V": 2.02}, {"member": "Cl", "note": "[surface] + HCl → [Al with 1 Cl] + HF. It starts from a rebuilt surface, 0.21 eV below the prepared one in r²SCAN+rVV10, in which the Al atom has 4 F and 2 O as neighbours. An O and an F have also traded sites about 5 Å from that atom, which gives 0.05 eV of that gain. With 1 Cl, 1 of the surface's own O has changed site. That state's energy includes this, on which the methods can differ much. Its own record lists a doubt.", "r²SCAN+rVV10": 0.29, "HSE06-D3(BJ)": 0.18, "rev-vdW-DF2": 0.33, "RPBE": 0.4, "ωB97M-V": 0.28}, {"member": "C₂H₅", "note": "[surface] + C₂H₆ → [Al with 1 C₂H₅] + HF. It starts from a rebuilt surface, 0.21 eV below the prepared one in r²SCAN+rVV10, in which the Al atom has 4 F and 2 O as neighbours. An O and an F have also traded sites about 5 Å from that atom, which gives 0.05 eV of that gain. Its own record lists a doubt.", "r²SCAN+rVV10": 2.19, "HSE06-D3(BJ)": 1.99, "rev-vdW-DF2": 2.05, "RPBE": 2.32, "ωB97M-V": 2.06}, {"member": "H", "note": "[surface] + H₂ → [Al with 1 H] + HF. It starts from a rebuilt surface, 0.21 eV below the prepared one in r²SCAN+rVV10, in which the Al atom has 4 F and 2 O as neighbours. An O and an F have also traded sites about 5 Å from that atom, which gives 0.05 eV of that gain. Its own record lists a doubt.", "r²SCAN+rVV10": 1.97, "HSE06-D3(BJ)": 1.74, "rev-vdW-DF2": 1.8, "RPBE": 1.64, "ωB97M-V": 1.83}, {"member": "HCOO", "note": "[surface] + HCOOH → [Al with 1 HCOO] + HF. It starts from a rebuilt surface, 0.21 eV below the prepared one in r²SCAN+rVV10, in which the Al atom has 4 F and 2 O as neighbours. An O and an F have also traded sites about 5 Å from that atom, which gives 0.05 eV of that gain. With 1 HCOO, 1 of the surface's own O has changed site. That state's energy includes this, on which the methods can differ much. Its own record lists a doubt.", "r²SCAN+rVV10": -0.73, "HSE06-D3(BJ)": -0.69, "rev-vdW-DF2": -0.67, "RPBE": -0.41, "ωB97M-V": -0.74}, {"member": "I", "note": "[surface] + HI → [Al with 1 I] + HF. It starts from a rebuilt surface, 0.21 eV below the prepared one in r²SCAN+rVV10, in which the Al atom has 4 F and 2 O as neighbours. An O and an F have also traded sites about 5 Å from that atom, which gives 0.05 eV of that gain. With 1 I, 1 of the surface's own O has changed site. That state's energy includes this, on which the methods can differ much. Its own record lists a doubt.", "r²SCAN+rVV10": 0.37, "HSE06-D3(BJ)": 0.11, "rev-vdW-DF2": 0.43, "RPBE": 0.61, "ωB97M-V": 0.34}, {"member": "Me₂amd", "note": "[surface] + H(Me₂amd) → [Al with 1 Me₂amd] + HF. It starts from a rebuilt surface, 0.21 eV below the prepared one in r²SCAN+rVV10, in which the Al atom has 4 F and 2 O as neighbours. An O and an F have also traded sites about 5 Å from that atom, which gives 0.05 eV of that gain. With 1 Me₂amd, 1 of the surface's own O has changed site. That state's energy includes this, on which the methods can differ much. Me₂amd is N,N'-dimethylacetamidinate. Its own record lists a doubt.", "r²SCAN+rVV10": -0.49, "HSE06-D3(BJ)": -0.63, "rev-vdW-DF2": -0.54, "RPBE": 0.18, "ωB97M-V": -0.59}, {"member": "NMe₂", "note": "[surface] + HNMe₂ → [Al with 1 NMe₂] + HF. It starts from a rebuilt surface, 0.21 eV below the prepared one in r²SCAN+rVV10, in which the Al atom has 4 F and 2 O as neighbours. An O and an F have also traded sites about 5 Å from that atom, which gives 0.05 eV of that gain. NMe₂ is dimethylamide. Its own record lists a doubt.", "r²SCAN+rVV10": 0.73, "HSE06-D3(BJ)": 0.6, "rev-vdW-DF2": 0.69, "RPBE": 1.29, "ωB97M-V": 0.63}, {"member": "OCH₃", "note": "[surface] + CH₃OH → [Al with 1 OCH₃] + HF. It starts from a rebuilt surface, 0.21 eV below the prepared one in r²SCAN+rVV10, in which the Al atom has 4 F and 2 O as neighbours. An O and an F have also traded sites about 5 Å from that atom, which gives 0.05 eV of that gain. Its own record lists a doubt.", "r²SCAN+rVV10": 0.06, "HSE06-D3(BJ)": -0.01, "rev-vdW-DF2": 0.04, "RPBE": 0.31, "ωB97M-V": 0.01}, {"member": "acac", "note": "[surface] + Hacac → [Al with 1 acac] + HF. It starts from a rebuilt surface, 0.21 eV below the prepared one in r²SCAN+rVV10, in which the Al atom has 4 F and 2 O as neighbours. An O and an F have also traded sites about 5 Å from that atom, which gives 0.05 eV of that gain. With 1 acac, 1 of the surface's own O has changed site. That state's energy includes this, on which the methods can differ much. acac is acetylacetonate. Its own record lists a doubt.", "r²SCAN+rVV10": -0.95, "HSE06-D3(BJ)": -1.03, "rev-vdW-DF2": -0.8, "RPBE": -0.08, "ωB97M-V": -1.0}, {"member": "hfac", "note": "[surface] + Hhfac → [Al with 1 hfac] + HF. It starts from a rebuilt surface, 0.21 eV below the prepared one in r²SCAN+rVV10, in which the Al atom has 4 F and 2 O as neighbours. An O and an F have also traded sites about 5 Å from that atom, which gives 0.05 eV of that gain. With 1 hfac, 1 of the surface's own O has changed site. That state's energy includes this, on which the methods can differ much. hfac is hexafluoroacetylacetonate. By a learned potential, the surface with 1 hfac on its Al atom and 1 F fewer is metastable by about 0.3 eV. Its own record lists a doubt.", "r²SCAN+rVV10": -0.29, "HSE06-D3(BJ)": -0.19, "rev-vdW-DF2": -0.15, "RPBE": 0.76, "ωB97M-V": -0.33}], "agreement": {"margin": 0.03, "all methods but RPBE": {"on_each_member's_sign": {"agree": 11, "disagree": 0, "too_close_to_tell": 1}, "on_each_pair's_order": {"agree": 63, "disagree": 1, "too_close_to_tell": 2}}, "all methods": {"on_each_member's_sign": {"agree": 9, "disagree": 2, "too_close_to_tell": 1}, "on_each_pair's_order": {"agree": 58, "disagree": 7, "too_close_to_tell": 1}}, "HSE06-D3(BJ) against r²SCAN+rVV10": {"on_each_member's_sign": {"agree": 11, "disagree": 0, "too_close_to_tell": 1}, "on_each_pair's_order": {"agree": 63, "disagree": 1, "too_close_to_tell": 2}, "mean_difference": -0.119, "mean_absolute_difference_as_percent_of_the_mean_size": 16.3, "mean_absolute_difference_in_changes_between_members_as_percent_of_their_mean_size": 9.6}, "rev-vdW-DF2 against r²SCAN+rVV10": {"on_each_member's_sign": {"agree": 12, "disagree": 0}, "on_each_pair's_order": {"agree": 65, "disagree": 0, "too_close_to_tell": 1}, "mean_difference": -0.00333, "mean_absolute_difference_as_percent_of_the_mean_size": 10.1, "mean_absolute_difference_in_changes_between_members_as_percent_of_their_mean_size": 9.9}, "ωB97M-V against r²SCAN+rVV10": {"on_each_member's_sign": {"agree": 11, "disagree": 0, "too_close_to_tell": 1}, "on_each_pair's_order": {"agree": 65, "disagree": 0, "too_close_to_tell": 1}, "mean_difference": -0.0667, "mean_absolute_difference_as_percent_of_the_mean_size": 7.6, "mean_absolute_difference_in_changes_between_members_as_percent_of_their_mean_size": 4.5}, "RPBE against r²SCAN+rVV10": {"on_each_member's_sign": {"agree": 10, "disagree": 2}, "on_each_pair's_order": {"agree": 60, "disagree": 5, "too_close_to_tell": 1}, "mean_difference": 0.337, "mean_absolute_difference_as_percent_of_the_mean_size": 44.9, "mean_absolute_difference_in_changes_between_members_as_percent_of_their_mean_size": 35.3}}}, {"quantity": "the energy for the atom to leave with its ligands, in eV", "methods_and_checks": ["A model of a step in thermal atomic layer etching. Materials and reagents are varied systematically, so this pair needn't be a known or workable etch. Each value is the energy of its equation's right side less the left, so a large positive one is a very unfavourable step. What isn't in square brackets is a gas. Each gas is the one written molecule, though some would condense or form dimers, as those of Al and Ga do strongly. Plane-wave PAW DFT, with no zero-point terms. Learned potentials proposed the structures, r²SCAN+rVV10 converged them, and any other method is a single point on those. RPBE has no dispersion term, so can put a state that dispersion binds, as it does a large adsorbed molecule, far too high. This sort missed our check against the temperatures at which chlorosilanes and TiCl₄ begin to etch fluoride powders, which tests only an order. Over 17 cases, the energy of an atom's whole removal from one flat face in r²SCAN+rVV10 put 28 of 38 like pairs (74%) in the measured order, where the mark was 75% and chance gives 50%. Those cases rest on seven slabs, and no other ligand or sort of surface was tested. With two or more ligands on the atom, one search alone can miss a far lower form. "], "members": [{"member": "Br", "note": "[Al with 1 Br] → [vacancy] + AlF₂Br. It starts from a rebuilt surface, 0.21 eV below the prepared one in r²SCAN+rVV10, in which the Al atom has 4 F and 2 O as neighbours. An O and an F have also traded sites about 5 Å from that atom, which gives 0.05 eV of that gain. With 1 Br, 1 of the surface's own O has changed site. That state's energy includes this, on which the methods can differ much. Around the vacancy, 1 of the surface's own O has changed site. That state's energy includes this, on which the methods can differ much. In r²SCAN+rVV10 the vacancy can heal by 0.8 eV. Its own record lists a doubt.", "r²SCAN+rVV10": 5.51, "HSE06-D3(BJ)": 5.27, "rev-vdW-DF2": 4.5, "RPBE": 2.53, "ωB97M-V": 5.37}, {"member": "CH₃", "note": "[Al with 1 CH₃] → [vacancy] + AlF₂(CH₃). It starts from a rebuilt surface, 0.21 eV below the prepared one in r²SCAN+rVV10, in which the Al atom has 4 F and 2 O as neighbours. An O and an F have also traded sites about 5 Å from that atom, which gives 0.05 eV of that gain. Around the vacancy, 1 of the surface's own O has changed site. That state's energy includes this, on which the methods can differ much. In r²SCAN+rVV10 the vacancy can heal by 0.8 eV. Its own record lists a doubt.", "r²SCAN+rVV10": 5.19, "HSE06-D3(BJ)": 4.92, "rev-vdW-DF2": 4.25, "RPBE": 2.29, "ωB97M-V": 5.08}, {"member": "Cl", "note": "[Al with 1 Cl] → [vacancy] + AlF₂Cl. It starts from a rebuilt surface, 0.21 eV below the prepared one in r²SCAN+rVV10, in which the Al atom has 4 F and 2 O as neighbours. An O and an F have also traded sites about 5 Å from that atom, which gives 0.05 eV of that gain. With 1 Cl, 1 of the surface's own O has changed site. That state's energy includes this, on which the methods can differ much. Around the vacancy, 1 of the surface's own O has changed site. That state's energy includes this, on which the methods can differ much. In r²SCAN+rVV10 the vacancy can heal by 0.8 eV. Its own record lists a doubt.", "r²SCAN+rVV10": 5.5, "HSE06-D3(BJ)": 5.21, "rev-vdW-DF2": 4.5, "RPBE": 2.59, "ωB97M-V": 5.34}, {"member": "C₂H₅", "note": "[Al with 1 C₂H₅] → [vacancy] + AlF₂(C₂H₅). It starts from a rebuilt surface, 0.21 eV below the prepared one in r²SCAN+rVV10, in which the Al atom has 4 F and 2 O as neighbours. An O and an F have also traded sites about 5 Å from that atom, which gives 0.05 eV of that gain. Around the vacancy, 1 of the surface's own O has changed site. That state's energy includes this, on which the methods can differ much. In r²SCAN+rVV10 the vacancy can heal by 0.8 eV. Its own record lists a doubt.", "r²SCAN+rVV10": 5.25, "HSE06-D3(BJ)": 4.98, "rev-vdW-DF2": 4.3, "RPBE": 2.22, "ωB97M-V": 5.14}, {"member": "H", "note": "[Al with 1 H] → [vacancy] + AlHF₂. It starts from a rebuilt surface, 0.21 eV below the prepared one in r²SCAN+rVV10, in which the Al atom has 4 F and 2 O as neighbours. An O and an F have also traded sites about 5 Å from that atom, which gives 0.05 eV of that gain. Around the vacancy, 1 of the surface's own O has changed site. That state's energy includes this, on which the methods can differ much. In r²SCAN+rVV10 the vacancy can heal by 0.8 eV. Its own record lists a doubt.", "r²SCAN+rVV10": 5.22, "HSE06-D3(BJ)": 4.94, "rev-vdW-DF2": 4.31, "RPBE": 2.59, "ωB97M-V": 5.09}, {"member": "HCOO", "note": "[Al with 1 HCOO] → [vacancy] + AlF₂(HCOO). It starts from a rebuilt surface, 0.21 eV below the prepared one in r²SCAN+rVV10, in which the Al atom has 4 F and 2 O as neighbours. An O and an F have also traded sites about 5 Å from that atom, which gives 0.05 eV of that gain. With 1 HCOO, 1 of the surface's own O has changed site. That state's energy includes this, on which the methods can differ much. Around the vacancy, 1 of the surface's own O has changed site. That state's energy includes this, on which the methods can differ much. In r²SCAN+rVV10 the vacancy can heal by 0.8 eV. Its own record lists a doubt.", "r²SCAN+rVV10": 5.94, "HSE06-D3(BJ)": 5.59, "rev-vdW-DF2": 5.0, "RPBE": 3.03, "ωB97M-V": 5.81}, {"member": "I", "note": "[Al with 1 I] → [vacancy] + AlF₂I. It starts from a rebuilt surface, 0.21 eV below the prepared one in r²SCAN+rVV10, in which the Al atom has 4 F and 2 O as neighbours. An O and an F have also traded sites about 5 Å from that atom, which gives 0.05 eV of that gain. With 1 I, 1 of the surface's own O has changed site. That state's energy includes this, on which the methods can differ much. Around the vacancy, 1 of the surface's own O has changed site. That state's energy includes this, on which the methods can differ much. In r²SCAN+rVV10 the vacancy can heal by 0.8 eV. Its own record lists a doubt.", "r²SCAN+rVV10": 5.52, "HSE06-D3(BJ)": 5.35, "rev-vdW-DF2": 4.5, "RPBE": 2.45, "ωB97M-V": 5.39}, {"member": "Me₂amd", "note": "[Al with 1 Me₂amd] → [vacancy] + AlF₂(Me₂amd). It starts from a rebuilt surface, 0.21 eV below the prepared one in r²SCAN+rVV10, in which the Al atom has 4 F and 2 O as neighbours. An O and an F have also traded sites about 5 Å from that atom, which gives 0.05 eV of that gain. With 1 Me₂amd, 1 of the surface's own O has changed site. That state's energy includes this, on which the methods can differ much. Around the vacancy, 1 of the surface's own O has changed site. That state's energy includes this, on which the methods can differ much. In r²SCAN+rVV10 the vacancy can heal by 0.8 eV. Its own record lists a doubt.", "r²SCAN+rVV10": 5.65, "HSE06-D3(BJ)": 5.39, "rev-vdW-DF2": 4.77, "RPBE": 2.36, "ωB97M-V": 5.6}, {"member": "NMe₂", "note": "[Al with 1 NMe₂] → [vacancy] + AlF₂(NMe₂). It starts from a rebuilt surface, 0.21 eV below the prepared one in r²SCAN+rVV10, in which the Al atom has 4 F and 2 O as neighbours. An O and an F have also traded sites about 5 Å from that atom, which gives 0.05 eV of that gain. Around the vacancy, 1 of the surface's own O has changed site. That state's energy includes this, on which the methods can differ much. In r²SCAN+rVV10 the vacancy can heal by 0.8 eV. Its own record lists a doubt.", "r²SCAN+rVV10": 5.73, "HSE06-D3(BJ)": 5.47, "rev-vdW-DF2": 4.75, "RPBE": 2.43, "ωB97M-V": 5.65}, {"member": "OCH₃", "note": "[Al with 1 OCH₃] → [vacancy] + AlF₂(OCH₃). It starts from a rebuilt surface, 0.21 eV below the prepared one in r²SCAN+rVV10, in which the Al atom has 4 F and 2 O as neighbours. An O and an F have also traded sites about 5 Å from that atom, which gives 0.05 eV of that gain. Around the vacancy, 1 of the surface's own O has changed site. That state's energy includes this, on which the methods can differ much. In r²SCAN+rVV10 the vacancy can heal by 0.8 eV. Its own record lists a doubt.", "r²SCAN+rVV10": 5.99, "HSE06-D3(BJ)": 5.7, "rev-vdW-DF2": 5.01, "RPBE": 3.0, "ωB97M-V": 5.86}, {"member": "acac", "note": "[Al with 1 acac] → [vacancy] + AlF₂(acac). It starts from a rebuilt surface, 0.21 eV below the prepared one in r²SCAN+rVV10, in which the Al atom has 4 F and 2 O as neighbours. An O and an F have also traded sites about 5 Å from that atom, which gives 0.05 eV of that gain. With 1 acac, 1 of the surface's own O has changed site. That state's energy includes this, on which the methods can differ much. Around the vacancy, 1 of the surface's own O has changed site. That state's energy includes this, on which the methods can differ much. In r²SCAN+rVV10 the vacancy can heal by 0.8 eV. Its own record lists a doubt.", "r²SCAN+rVV10": 5.32, "HSE06-D3(BJ)": 5.08, "rev-vdW-DF2": 4.35, "RPBE": 1.98, "ωB97M-V": 5.2}, {"member": "hfac", "note": "[Al with 1 hfac] → [vacancy] + AlF₂(hfac). It starts from a rebuilt surface, 0.21 eV below the prepared one in r²SCAN+rVV10, in which the Al atom has 4 F and 2 O as neighbours. An O and an F have also traded sites about 5 Å from that atom, which gives 0.05 eV of that gain. With 1 hfac, 1 of the surface's own O has changed site. That state's energy includes this, on which the methods can differ much. Around the vacancy, 1 of the surface's own O has changed site. That state's energy includes this, on which the methods can differ much. By a learned potential, the surface with 1 hfac on its Al atom and 1 F fewer is metastable by about 0.3 eV. In r²SCAN+rVV10 the vacancy can heal by 0.8 eV. Its own record lists a doubt.", "r²SCAN+rVV10": 4.91, "HSE06-D3(BJ)": 4.5, "rev-vdW-DF2": 3.94, "RPBE": 1.38, "ωB97M-V": 4.81}], "agreement": {"margin": 0.03, "all methods but RPBE": {"on_each_member's_sign": {"agree": 12, "disagree": 0}, "on_each_pair's_order": {"agree": 59, "disagree": 0, "too_close_to_tell": 7}}, "all methods": {"on_each_member's_sign": {"agree": 12, "disagree": 0}, "on_each_pair's_order": {"agree": 44, "disagree": 17, "too_close_to_tell": 5}}, "HSE06-D3(BJ) against r²SCAN+rVV10": {"on_each_member's_sign": {"agree": 12, "disagree": 0}, "on_each_pair's_order": {"agree": 61, "disagree": 0, "too_close_to_tell": 5}, "mean_difference": -0.278, "mean_absolute_difference_as_percent_of_the_mean_size": 5.1, "mean_absolute_difference_in_changes_between_members_as_percent_of_their_mean_size": 16.9}, "rev-vdW-DF2 against r²SCAN+rVV10": {"on_each_member's_sign": {"agree": 12, "disagree": 0}, "on_each_pair's_order": {"agree": 59, "disagree": 0, "too_close_to_tell": 7}, "mean_difference": -0.963, "mean_absolute_difference_as_percent_of_the_mean_size": 17.6, "mean_absolute_difference_in_changes_between_members_as_percent_of_their_mean_size": 12.7}, "ωB97M-V against r²SCAN+rVV10": {"on_each_member's_sign": {"agree": 12, "disagree": 0}, "on_each_pair's_order": {"agree": 61, "disagree": 0, "too_close_to_tell": 5}, "mean_difference": -0.116, "mean_absolute_difference_as_percent_of_the_mean_size": 2.1, "mean_absolute_difference_in_changes_between_members_as_percent_of_their_mean_size": 8.6}, "RPBE against r²SCAN+rVV10": {"on_each_member's_sign": {"agree": 12, "disagree": 0}, "on_each_pair's_order": {"agree": 45, "disagree": 13, "too_close_to_tell": 8}, "mean_difference": -3.07, "mean_absolute_difference_as_percent_of_the_mean_size": 56.1, "mean_absolute_difference_in_changes_between_members_as_percent_of_their_mean_size": 75.8}}}, {"quantity": "the energy of the whole removal from this site, in eV", "methods_and_checks": ["A model of a step in thermal atomic layer etching. Materials and reagents are varied systematically, so this pair needn't be a known or workable etch. Each value is the energy of its equation's right side less the left, so a large positive one is a very unfavourable step. What isn't in square brackets is a gas. Each gas is the one written molecule, though some would condense or form dimers, as those of Al and Ga do strongly. Plane-wave PAW DFT, with no zero-point terms. Learned potentials proposed the structures, r²SCAN+rVV10 converged them, and any other method is a single point on those. RPBE has no dispersion term, so can put a state that dispersion binds, as it does a large adsorbed molecule, far too high. This sort missed our check against the temperatures at which chlorosilanes and TiCl₄ begin to etch fluoride powders, which tests only an order. Over 17 cases, the energy of an atom's whole removal from one flat face in r²SCAN+rVV10 put 28 of 38 like pairs (74%) in the measured order, where the mark was 75% and chance gives 50%. Those cases rest on seven slabs, and no other ligand or sort of surface was tested. With two or more ligands on the atom, one search alone can miss a far lower form. "], "members": [{"member": "Br", "note": "[surface] + HBr → [vacancy] + AlF₂Br + HF. It starts from a rebuilt surface, 0.21 eV below the prepared one in r²SCAN+rVV10, in which the Al atom has 4 F and 2 O as neighbours. An O and an F have also traded sites about 5 Å from that atom, which gives 0.05 eV of that gain. Around the vacancy, 1 of the surface's own O has changed site. That state's energy includes this, on which the methods can differ much. In r²SCAN+rVV10 the vacancy can heal by 0.8 eV. Its own record lists a doubt.", "r²SCAN+rVV10": 5.78, "HSE06-D3(BJ)": 5.38, "rev-vdW-DF2": 4.83, "RPBE": 2.98, "ωB97M-V": 5.62}, {"member": "CH₃", "note": "[surface] + CH₄ → [vacancy] + AlF₂(CH₃) + HF. It starts from a rebuilt surface, 0.21 eV below the prepared one in r²SCAN+rVV10, in which the Al atom has 4 F and 2 O as neighbours. An O and an F have also traded sites about 5 Å from that atom, which gives 0.05 eV of that gain. Around the vacancy, 1 of the surface's own O has changed site. That state's energy includes this, on which the methods can differ much. In r²SCAN+rVV10 the vacancy can heal by 0.8 eV. Its own record lists a doubt.", "r²SCAN+rVV10": 7.33, "HSE06-D3(BJ)": 6.87, "rev-vdW-DF2": 6.26, "RPBE": 4.42, "ωB97M-V": 7.1}, {"member": "Cl", "note": "[surface] + HCl → [vacancy] + AlF₂Cl + HF. It starts from a rebuilt surface, 0.21 eV below the prepared one in r²SCAN+rVV10, in which the Al atom has 4 F and 2 O as neighbours. An O and an F have also traded sites about 5 Å from that atom, which gives 0.05 eV of that gain. Around the vacancy, 1 of the surface's own O has changed site. That state's energy includes this, on which the methods can differ much. In r²SCAN+rVV10 the vacancy can heal by 0.8 eV. Its own record lists a doubt.", "r²SCAN+rVV10": 5.78, "HSE06-D3(BJ)": 5.39, "rev-vdW-DF2": 4.82, "RPBE": 2.99, "ωB97M-V": 5.62}, {"member": "C₂H₅", "note": "[surface] + C₂H₆ → [vacancy] + AlF₂(C₂H₅) + HF. It starts from a rebuilt surface, 0.21 eV below the prepared one in r²SCAN+rVV10, in which the Al atom has 4 F and 2 O as neighbours. An O and an F have also traded sites about 5 Å from that atom, which gives 0.05 eV of that gain. Around the vacancy, 1 of the surface's own O has changed site. That state's energy includes this, on which the methods can differ much. In r²SCAN+rVV10 the vacancy can heal by 0.8 eV. Its own record lists a doubt.", "r²SCAN+rVV10": 7.44, "HSE06-D3(BJ)": 6.97, "rev-vdW-DF2": 6.35, "RPBE": 4.54, "ωB97M-V": 7.2}, {"member": "H", "note": "[surface] + H₂ → [vacancy] + AlHF₂ + HF. It starts from a rebuilt surface, 0.21 eV below the prepared one in r²SCAN+rVV10, in which the Al atom has 4 F and 2 O as neighbours. An O and an F have also traded sites about 5 Å from that atom, which gives 0.05 eV of that gain. Around the vacancy, 1 of the surface's own O has changed site. That state's energy includes this, on which the methods can differ much. In r²SCAN+rVV10 the vacancy can heal by 0.8 eV. Its own record lists a doubt.", "r²SCAN+rVV10": 7.19, "HSE06-D3(BJ)": 6.68, "rev-vdW-DF2": 6.11, "RPBE": 4.22, "ωB97M-V": 6.92}, {"member": "HCOO", "note": "[surface] + HCOOH → [vacancy] + AlF₂(HCOO) + HF. It starts from a rebuilt surface, 0.21 eV below the prepared one in r²SCAN+rVV10, in which the Al atom has 4 F and 2 O as neighbours. An O and an F have also traded sites about 5 Å from that atom, which gives 0.05 eV of that gain. Around the vacancy, 1 of the surface's own O has changed site. That state's energy includes this, on which the methods can differ much. In r²SCAN+rVV10 the vacancy can heal by 0.8 eV. Its own record lists a doubt.", "r²SCAN+rVV10": 5.21, "HSE06-D3(BJ)": 4.89, "rev-vdW-DF2": 4.33, "RPBE": 2.62, "ωB97M-V": 5.07}, {"member": "I", "note": "[surface] + HI → [vacancy] + AlF₂I + HF. It starts from a rebuilt surface, 0.21 eV below the prepared one in r²SCAN+rVV10, in which the Al atom has 4 F and 2 O as neighbours. An O and an F have also traded sites about 5 Å from that atom, which gives 0.05 eV of that gain. Around the vacancy, 1 of the surface's own O has changed site. That state's energy includes this, on which the methods can differ much. In r²SCAN+rVV10 the vacancy can heal by 0.8 eV. Its own record lists a doubt.", "r²SCAN+rVV10": 5.89, "HSE06-D3(BJ)": 5.45, "rev-vdW-DF2": 4.93, "RPBE": 3.07, "ωB97M-V": 5.73}, {"member": "Me₂amd", "note": "[surface] + H(Me₂amd) → [vacancy] + AlF₂(Me₂amd) + HF. It starts from a rebuilt surface, 0.21 eV below the prepared one in r²SCAN+rVV10, in which the Al atom has 4 F and 2 O as neighbours. An O and an F have also traded sites about 5 Å from that atom, which gives 0.05 eV of that gain. Around the vacancy, 1 of the surface's own O has changed site. That state's energy includes this, on which the methods can differ much. In r²SCAN+rVV10 the vacancy can heal by 0.8 eV. Its own record lists a doubt.", "r²SCAN+rVV10": 5.15, "HSE06-D3(BJ)": 4.76, "rev-vdW-DF2": 4.23, "RPBE": 2.54, "ωB97M-V": 5.01}, {"member": "NMe₂", "note": "[surface] + HNMe₂ → [vacancy] + AlF₂(NMe₂) + HF. It starts from a rebuilt surface, 0.21 eV below the prepared one in r²SCAN+rVV10, in which the Al atom has 4 F and 2 O as neighbours. An O and an F have also traded sites about 5 Å from that atom, which gives 0.05 eV of that gain. Around the vacancy, 1 of the surface's own O has changed site. That state's energy includes this, on which the methods can differ much. In r²SCAN+rVV10 the vacancy can heal by 0.8 eV. Its own record lists a doubt.", "r²SCAN+rVV10": 6.46, "HSE06-D3(BJ)": 6.07, "rev-vdW-DF2": 5.43, "RPBE": 3.72, "ωB97M-V": 6.28}, {"member": "OCH₃", "note": "[surface] + CH₃OH → [vacancy] + AlF₂(OCH₃) + HF. It starts from a rebuilt surface, 0.21 eV below the prepared one in r²SCAN+rVV10, in which the Al atom has 4 F and 2 O as neighbours. An O and an F have also traded sites about 5 Å from that atom, which gives 0.05 eV of that gain. Around the vacancy, 1 of the surface's own O has changed site. That state's energy includes this, on which the methods can differ much. In r²SCAN+rVV10 the vacancy can heal by 0.8 eV. Its own record lists a doubt.", "r²SCAN+rVV10": 6.05, "HSE06-D3(BJ)": 5.69, "rev-vdW-DF2": 5.05, "RPBE": 3.31, "ωB97M-V": 5.87}, {"member": "acac", "note": "[surface] + Hacac → [vacancy] + AlF₂(acac) + HF. It starts from a rebuilt surface, 0.21 eV below the prepared one in r²SCAN+rVV10, in which the Al atom has 4 F and 2 O as neighbours. An O and an F have also traded sites about 5 Å from that atom, which gives 0.05 eV of that gain. Around the vacancy, 1 of the surface's own O has changed site. That state's energy includes this, on which the methods can differ much. In r²SCAN+rVV10 the vacancy can heal by 0.8 eV. Its own record lists a doubt.", "r²SCAN+rVV10": 4.37, "HSE06-D3(BJ)": 4.04, "rev-vdW-DF2": 3.55, "RPBE": 1.91, "ωB97M-V": 4.2}, {"member": "hfac", "note": "[surface] + Hhfac → [vacancy] + AlF₂(hfac) + HF. It starts from a rebuilt surface, 0.21 eV below the prepared one in r²SCAN+rVV10, in which the Al atom has 4 F and 2 O as neighbours. An O and an F have also traded sites about 5 Å from that atom, which gives 0.05 eV of that gain. Around the vacancy, 1 of the surface's own O has changed site. That state's energy includes this, on which the methods can differ much. In r²SCAN+rVV10 the vacancy can heal by 0.8 eV. Its own record lists a doubt.", "r²SCAN+rVV10": 4.62, "HSE06-D3(BJ)": 4.3, "rev-vdW-DF2": 3.78, "RPBE": 2.14, "ωB97M-V": 4.48}], "agreement": {"margin": 0.03, "all methods but RPBE": {"on_each_member's_sign": {"agree": 12, "disagree": 0}, "on_each_pair's_order": {"agree": 65, "disagree": 0, "too_close_to_tell": 1}}, "all methods": {"on_each_member's_sign": {"agree": 12, "disagree": 0}, "on_each_pair's_order": {"agree": 65, "disagree": 0, "too_close_to_tell": 1}}, "HSE06-D3(BJ) against r²SCAN+rVV10": {"on_each_member's_sign": {"agree": 12, "disagree": 0}, "on_each_pair's_order": {"agree": 65, "disagree": 0, "too_close_to_tell": 1}, "mean_difference": -0.398, "mean_absolute_difference_as_percent_of_the_mean_size": 6.7, "mean_absolute_difference_in_changes_between_members_as_percent_of_their_mean_size": 6.0}, "rev-vdW-DF2 against r²SCAN+rVV10": {"on_each_member's_sign": {"agree": 12, "disagree": 0}, "on_each_pair's_order": {"agree": 65, "disagree": 0, "too_close_to_tell": 1}, "mean_difference": -0.967, "mean_absolute_difference_as_percent_of_the_mean_size": 16.3, "mean_absolute_difference_in_changes_between_members_as_percent_of_their_mean_size": 9.0}, "ωB97M-V against r²SCAN+rVV10": {"on_each_member's_sign": {"agree": 12, "disagree": 0}, "on_each_pair's_order": {"agree": 65, "disagree": 0, "too_close_to_tell": 1}, "mean_difference": -0.181, "mean_absolute_difference_as_percent_of_the_mean_size": 3.0, "mean_absolute_difference_in_changes_between_members_as_percent_of_their_mean_size": 3.9}, "RPBE against r²SCAN+rVV10": {"on_each_member's_sign": {"agree": 12, "disagree": 0}, "on_each_pair's_order": {"agree": 65, "disagree": 0, "too_close_to_tell": 1}, "mean_difference": -2.73, "mean_absolute_difference_as_percent_of_the_mean_size": 46.0, "mean_absolute_difference_in_changes_between_members_as_percent_of_their_mean_size": 16.2}}}]}